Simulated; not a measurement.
{"material": "amorphous Sc₀.₈Y₀.₂O₁.₅ on GaN", "family": "amorphous insulators on GaN and silicon carbide", "design": {"channel": "GaN", "host": "Sc", "guest": "Y", "share": 0.2, "nitrogen": 0}, "what": "one cell of amorphous Sc₀.₈Y₀.₂O₁.₅", "formula": "Sc32Y8O60", "method": "Quenched from the melt with the learned potential PET-MAD, which also gave the vibrations, and relaxed with its cell in r²SCAN (our DFT code). The gap with vibrations is from one snapshot, so its difference from the gap at rest is noisy. A gap is at Γ. It passes over one filled level for every 20 anions, and up to as many empty ones that are spread over fewer than ten atoms. Our DFT code is version 0.2.0, and VASP is version 6.6.1, in our patched build r10. PET-MAD gives forces in two ways, as the gradient of its energy and by a quicker direct prediction, which needn't agree with it. This cell was quenched with the gradient, and the glasses in the method's own check against measurements with the direct forces. The optical permittivity is from r²SCAN in VASP.", "check_against_measurements": {"summary": "Barriers for holes were compared with 18 photoemission values from three groups, mostly of simple oxides on GaN. A change of insulator within one group's values was 0.63 eV off, against 1.03 eV for predicting no change, but among the metal oxides alone it was hardly better than predicting no change. Barriers for electrons failed the same check (1.6 eV off, no better than no change), and oxynitrides, the interface's own dipole and the other properties are unchecked.", "properties": {"barrier for holes": {"bar": "missed, with an error in a change of 0.63 eV, where 0.5 was allowed and predicting no change gives 1.03", "least_change_taken_as_resolved": "0.65 eV"}}, "failed": {"barrier for electrons": "an error in a change of 1.63 eV, against a bar of 0.50 and 1.60 for predicting no change"}}, "known_limit": "Against 12 measured cases on GaN and SiC, ten of this method's conduction edges were within about 0.8 eV, as often high as low. MgO's was about 3 eV too low, and that of an oxide of Al and Ti 1.5 eV too high. So a change in the barrier for electrons between insulators was no better than predicting none.", "caveats": ["By our own rule, a cell is partly crystallised if its cations' strongest Bragg peak is over half a perfect crystal's. Glassy ones have 0.15 to 0.4 of it, and some lie between.", "The hybrid's gaps of these glasses can miss those of real films by about 2 eV either way. Silica's is 9.9 eV against a measured 8.9 (Afanas'ev and Stesmans, 2000), and MgO's barriers on GaN are 2.3 eV for holes and 0.1 for electrons, against a measured 1.2 and 2.8 (Supardan and colleagues, 2019)."], "quench_ps": 14.1, "partly_crystallised": false, "density_g_cm3": 4.037, "optical_permittivity_zz": 4.124, "gap_ev": {"r2scan": 4.394, "hse06": 5.604, "dielectric_dependent_pbe0": 6.293, "dielectric_dependent_pbe0_with_vibrations": 5.754}, "cations": {"Sc": {"anions_around": 5.875, "median_bond_angstrom": 2.102}, "Y": {"anions_around": 6.625, "median_bond_angstrom": 2.321}}, "largest_force_left_ev_angstrom": 0.056, "structure_from_learned_potential": {"lattice_angstrom": [[10.857, 0.0, 0.0], [0.0, 10.857, 0.0], [0.0, 0.0, 10.857]], "sites_fractional": [["O", 0.0875, 0.1114, 0.6524], ["Sc", 0.2049, 0.8977, 0.0478], ["Sc", 0.4123, 0.6881, 0.0013], ["O", 0.1301, 0.389, 0.5187], ["Sc", 0.8554, 0.3495, 0.8055], ["O", 0.3561, 0.019, 0.0806], ["Y", 0.129, 0.3043, 0.7031], ["Sc", 0.9157, 0.8202, 0.4854], ["O", 0.9041, 0.6994, 0.9095], ["Y", 0.0697, 0.5865, 0.8851], ["Sc", 0.916, 0.1138, 0.5367], ["O", 0.05, 0.1423, 0.414], ["O", 0.6694, 0.3412, 0.1209], ["O", 0.3907, 0.4356, 0.6148], ["O", 0.2303, 0.7514, 0.9319], ["Sc", 0.3003, 0.7378, 0.7397], ["O", 0.5014, 0.1249, 0.8303], ["O", 0.1698, 0.6172, 0.7042], ["Sc", 0.1232, 0.7585, 0.2981], ["O", 0.2865, 0.2753, 0.8145], ["O", 0.1666, 0.0119, 0.9026], ["Sc", 0.5669, 0.8319, 0.7034], ["O", 0.0806, 0.8858, 0.4267], ["O", 0.6695, 0.5758, 0.3], ["O", 0.5141, 0.3801, 0.8387], ["O", 0.3475, 0.1502, 0.591], ["O", 0.5836, 0.9791, 0.5839], ["O", 0.1636, 0.6099, 0.4115], ["O", 0.2823, 0.8148, 0.2118], ["Sc", 0.9269, 0.78, 0.085], ["Sc", 0.7563, 0.576, 0.947], ["Sc", 0.7795, 0.6071, 0.6309], ["O", 0.9302, 0.7172, 0.3348], ["O", 0.5021, 0.2745, 0.3134], ["O", 0.1093, 0.189, 0.1893], ["O", 0.8627, 0.138, 0.1475], ["Sc", 0.4867, 0.1475, 0.4488], ["O", 0.6317, 0.5151, 0.5564], ["Sc", 0.5621, 0.647, 0.4422], ["Y", 0.5158, 0.4564, 0.2005], ["O", 0.996, 0.4272, 0.23], ["O", 0.8465, 0.9843, 0.4134], ["O", 0.2611, 0.8972, 0.65], ["Sc", 0.178, 0.5128, 0.1648], ["Sc", 0.4382, 0.2787, 0.6978], ["O", 0.68, 0.9425, 0.8556], ["Y", 0.3145, 0.0426, 0.7761], ["Sc", 0.8586, 0.5546, 0.2918], ["Sc", 0.837, 0.8339, 0.7952], ["O", 0.7535, 0.2033, 0.8876], ["Sc", 0.2976, 0.4804, 0.4537], ["Sc", 0.3447, 0.4158, 0.9341], ["O", 0.396, 0.5902, 0.8461], ["Sc", 0.9845, 0.0496, 0.2598], ["O", 0.8731, 0.5018, 0.491], ["O", 0.3501, 0.5441, 0.0961], ["Sc", 0.5896, 0.2606, 0.9715], ["Y", 0.3191, 0.1956, 0.193], ["O", 0.7295, 0.4823, 0.7736], ["O", 0.4218, 0.3087, 0.0614], ["O", 0.7724, 0.8769, 0.1297], ["O", 0.9356, 0.7157, 0.6402], ["Sc", 0.6562, 0.7308, 0.1704], ["Sc", 0.0136, 0.0561, 0.818], ["O", 0.6911, 0.7108, 0.7731], ["O", 0.8353, 0.2461, 0.639], ["Sc", 0.5246, 0.5316, 0.7181], ["O", 0.5131, 0.8313, 0.0848], ["Sc", 0.08, 0.3163, 0.3511], ["Sc", 0.7351, 0.353, 0.5172], ["Y", 0.2079, 0.0204, 0.5009], ["Sc", 0.5158, 0.9765, 0.9665], ["Sc", 0.05, 0.562, 0.5711], ["Sc", 0.4298, 0.9165, 0.2376], ["O", 0.7209, 0.7617, 0.5207], ["O", 0.052, 0.9083, 0.1629], ["O", 0.8897, 0.4472, 0.9616], ["O", 0.8156, 0.6355, 0.1234], ["Sc", 0.7804, 0.0275, 0.0183], ["O", 0.3428, 0.0565, 0.3478], ["O", 0.4661, 0.6995, 0.6263], ["Sc", 0.6826, 0.1979, 0.2387], ["O", 0.2473, 0.3749, 0.294], ["O", 0.9206, 0.9379, 0.93], ["O", 0.0051, 0.2323, 0.8647], ["O", 0.0812, 0.6627, 0.1276], ["Sc", 0.6672, 0.9215, 0.4281], ["O", 0.6133, 0.0975, 0.0723], ["O", 0.5909, 0.0507, 0.3268], ["O", 0.1542, 0.431, 0.9986], ["O", 0.7925, 0.2496, 0.3835], ["Y", 0.6844, 0.1067, 0.7206], ["O", 0.4296, 0.5559, 0.3602], ["O", 0.5901, 0.2412, 0.5856], ["Y", 0.9827, 0.2974, 0.0618], ["O", 0.5884, 0.6048, 0.0409], ["O", 0.8705, 0.9865, 0.6784], ["O", 0.9965, 0.4575, 0.7302], ["O", 0.558, 0.8036, 0.3281], ["O", 0.433, 0.868, 0.8321]]}, "structure_after_r2scan": {"lattice_angstrom": [[11.164, -0.119, 0.134], [-0.119, 10.842, 0.086], [0.134, 0.086, 10.57]], "sites_fractional": [["O", 0.0949, 0.1058, 0.6568], ["Sc", 0.1992, 0.8871, 0.0473], ["Sc", 0.4124, 0.6921, 0.9998], ["O", 0.132, 0.3869, 0.5203], ["Sc", 0.8605, 0.3431, 0.8042], ["O", 0.3544, 0.0112, 0.0759], ["Y", 0.1344, 0.3018, 0.71], ["Sc", 0.9123, 0.8148, 0.4874], ["O", 0.8923, 0.6925, 0.9148], ["Y", 0.0587, 0.587, 0.8867], ["Sc", 0.9343, 0.1008, 0.5531], ["O", 0.0549, 0.1397, 0.4146], ["O", 0.6663, 0.3711, 0.0865], ["O", 0.3876, 0.44, 0.6141], ["O", 0.2307, 0.7485, 0.9263], ["Sc", 0.2973, 0.7351, 0.7379], ["O", 0.5036, 0.1268, 0.827], ["O", 0.1656, 0.6198, 0.6961], ["Sc", 0.1113, 0.7554, 0.2998], ["O", 0.2898, 0.2687, 0.8174], ["O", 0.1627, 0.006, 0.9061], ["Sc", 0.563, 0.8345, 0.7021], ["O", 0.082, 0.8805, 0.4348], ["O", 0.6602, 0.5827, 0.3032], ["O", 0.5101, 0.3856, 0.8315], ["O", 0.3521, 0.148, 0.5891], ["O", 0.5902, 0.9792, 0.5782], ["O", 0.1621, 0.6009, 0.3945], ["O", 0.2757, 0.8, 0.2068], ["Sc", 0.9195, 0.775, 0.0905], ["Sc", 0.7485, 0.5366, 0.977], ["Sc", 0.7765, 0.6081, 0.6382], ["O", 0.9321, 0.7045, 0.3401], ["O", 0.5021, 0.2722, 0.3006], ["O", 0.1202, 0.1829, 0.1874], ["O", 0.865, 0.1443, 0.1508], ["Sc", 0.4975, 0.145, 0.4454], ["O", 0.6309, 0.5183, 0.5614], ["Sc", 0.5599, 0.6533, 0.445], ["Y", 0.506, 0.462, 0.1991], ["O", 0.0088, 0.4242, 0.2338], ["O", 0.8599, 0.9875, 0.4162], ["O", 0.2656, 0.8994, 0.6525], ["Sc", 0.1764, 0.5217, 0.1681], ["Sc", 0.4385, 0.2822, 0.6905], ["O", 0.677, 0.9424, 0.8599], ["Y", 0.3165, 0.0433, 0.7831], ["Sc", 0.8453, 0.5328, 0.2994], ["Sc", 0.8245, 0.8268, 0.8059], ["O", 0.7481, 0.2034, 0.8809], ["Sc", 0.2958, 0.4842, 0.4534], ["Sc", 0.3409, 0.4189, 0.933], ["O", 0.3918, 0.5923, 0.8445], ["Sc", 0.9854, 0.0479, 0.2606], ["O", 0.87, 0.5028, 0.504], ["O", 0.3465, 0.5448, 0.0952], ["Sc", 0.5837, 0.2639, 0.9574], ["Y", 0.3266, 0.1901, 0.1897], ["O", 0.7401, 0.4766, 0.7832], ["O", 0.4221, 0.3101, 0.0566], ["O", 0.7711, 0.8774, 0.1479], ["O", 0.9302, 0.7123, 0.6478], ["Sc", 0.6526, 0.7305, 0.1728], ["Sc", 0.014, 0.0441, 0.8256], ["O", 0.6759, 0.7092, 0.7669], ["O", 0.8355, 0.2388, 0.6213], ["Sc", 0.5219, 0.5403, 0.7201], ["O", 0.514, 0.8313, 0.0862], ["Sc", 0.0955, 0.3123, 0.3492], ["Sc", 0.7312, 0.3633, 0.5165], ["Y", 0.2135, 0.0165, 0.5003], ["Sc", 0.5175, 0.979, 0.9669], ["Sc", 0.0454, 0.5566, 0.569], ["Sc", 0.417, 0.9004, 0.2352], ["O", 0.7261, 0.7652, 0.5143], ["O", 0.0489, 0.9035, 0.1665], ["O", 0.8998, 0.4363, 0.9666], ["O", 0.8103, 0.6272, 0.1324], ["Sc", 0.7756, 0.0292, 0.0285], ["O", 0.3596, 0.0461, 0.3465], ["O", 0.4634, 0.704, 0.6212], ["Sc", 0.6835, 0.226, 0.2262], ["O", 0.2583, 0.3739, 0.2916], ["O", 0.9104, 0.9329, 0.9418], ["O", 0.002, 0.2222, 0.8639], ["O", 0.0748, 0.6641, 0.1157], ["Sc", 0.6792, 0.9265, 0.4177], ["O", 0.6115, 0.1054, 0.0747], ["O", 0.6364, 0.0851, 0.3436], ["O", 0.1565, 0.4339, 0.9942], ["O", 0.7689, 0.3457, 0.3376], ["Y", 0.6855, 0.1063, 0.7142], ["O", 0.4277, 0.5656, 0.3606], ["O", 0.5912, 0.2445, 0.5817], ["Y", 0.0009, 0.2954, 0.0617], ["O", 0.5811, 0.6081, 0.0442], ["O", 0.8753, 0.9786, 0.6884], ["O", 0.0031, 0.4498, 0.7312], ["O", 0.5556, 0.8157, 0.3312], ["O", 0.433, 0.8682, 0.8357]]}, "run_times": ["r²SCAN and HSE06 on the channel's crystal in our DFT code (4 atoms): 11 s on 16 vCPUs (Intel Xeon).", "melt and quench of the insulator on the channel with PET-MAD, 10 runs (287 atoms): 608 to 1,584 s each on 16 vCPUs (AMD EPYC, Intel Xeon).", "r²SCAN relaxation of the stack in our DFT code, 10 runs (377 atoms): 322 to 886 s each on 16 vCPUs (AMD EPYC, Intel Xeon).", "melt, quench and vibrations of the glass with PET-MAD, on its energy's gradient, 6 runs (100 atoms): 3,482 to 4,461 s each on 4 vCPUs (AMD EPYC).", "r²SCAN relaxation of the glass in our DFT code, 6 runs (100 atoms): 92 to 617 s each on 16 vCPUs (AMD EPYC, Intel Xeon).", "levels of the glass in our DFT code, once with HSE06 and twice with dielectric-dependent PBE0, 6 runs (100 atoms): 216 to 330 s each on 16 vCPUs (AMD EPYC, Intel Xeon)."]}